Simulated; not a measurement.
{"formula": "AgBiZrS4", "space_group": "Imma", "property": "elastic stiffness", "method": {"name": "r²SCAN, from the stresses under strains of about 1% with the atoms relaxed, at 0 K", "program": "dft", "known_error": "In our tests of r²SCAN on semiconductors and insulators without moments, the bulk modulus was typically 6% from the measured one (167 crystals), and the shear modulus 4%, mostly too high (57)."}, "notes": ["The constants are the independent ones, in Voigt's notation, with x along a and y in the plane of a and b.", "The first three moduli are a polycrystal's, as Hill's means of Reuss's and Voigt's bounds, and they give the sound speeds and the Debye temperature. The hydrostatic bulk modulus is a single crystal's, in the limit of zero pressure. The minimum conductivity is Cahill's estimate of what vibrations alone would carry in the same solid fully disordered, at high temperature, and isn't the crystal's.", "An elastically stable crystal can still have unstable vibrations.", "The values leave out spin–orbit coupling.", "The remaining notes are on the crystal's structure and ground state.", "r²SCAN puts Cu's and Ag's filled d levels too high, so such a compound's gap is typically 0.6 to 1.1 eV too narrow, and can close."], "structure": {"cell": {"a": 7.638, "b": 7.91, "c": 11.264}, "sites": [["Ag", "4e", 0, 0.25, 0.6313], ["Bi", "4a", 0, 0, 0], ["Zr", "4c", 0.25, 0.25, 0.25], ["S", "8h", 0, 0.0256, 0.2476], ["S", "8i", 0.2458, 0.25, 0.477]], "relaxed_in": "r²SCAN", "starting_structure": "a calculated one from the Alexandria database"}, "values": {"bulk_modulus_GPa": 63.2, "shear_modulus_GPa": 22.9, "young_modulus_GPa": 61.4, "poisson_ratio": 0.34, "elastically_stable": true, "elastic_constants_GPa": {"C11": 99.2, "C12": 38.3, "C13": 46.7, "C22": 89.2, "C23": 59.4, "C33": 93.7, "C44": 29.9, "C55": 30.6, "C66": 14.7}, "density_g_per_cm3": 5.23, "hydrostatic_bulk_modulus_GPa": 63.0, "bulk_modulus_bounds_GPa": [63.0, 63.4], "shear_modulus_bounds_GPa": [21.7, 24.2], "universal_anisotropy_index": 0.6, "bulk_over_shear_modulus": 2.76, "young_moduli_along_x_y_z_GPa": [74.5, 50.5, 48.7], "linear_compressibilities_along_x_y_z_per_TPa": [5.91, 6.11, 3.86], "longitudinal_sound_speed_km_per_s": 4.23, "transverse_sound_speed_km_per_s": 2.09, "mean_sound_speed_km_per_s": 2.35, "debye_temperature_K": 242, "minimum_lattice_thermal_conductivity_W_per_m_K": 0.56}, "ground_state": {"method": "r²SCAN", "program": "dft", "energy_above_hull_meV_per_atom": 0, "magnetic_order": "none"}, "run_times": {"this_property": ["r²SCAN relaxation in a fixed cell for the elastic constants, 7 runs (14 atoms, 72 k-points): from 10 s to 21 s (both of those: 4 steps) on 16 vCPUs (AMD EPYC), summing to 1.8 min."]}}